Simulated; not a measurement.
{"formula": "Li3OsCl8", "space_group": "C222", "property": "refractive index and optical absorption", "method": {"name": "r²SCAN by independent particles, moved to HSE06's gap, without excitons, local fields, phonons or spin–orbit coupling", "program": "dft", "known_error": "We have no test on magnets, and in our tests on 54 other crystals with direct gaps over 1.2 eV, it missed the refractive index measured below the gap by 3% on average."}, "notes": ["Spin–orbit coupling, which is left out, may change the gap and this spectrum.", "The onsets share the error of HSE06's gap. In our one test on a magnet of a 4d or 5d metal HSE06's gap was about 2 eV wider than the measured one, and in 44 magnetic insulators of 3d metals it missed by 0.7 eV on average.", "The remaining notes are on the crystal's structure and ground state.", "With spin–orbit coupling a gap in r²SCAN is usually too narrow, so it needn't be nearer the real one than the gap without.", "The magnetic orders were compared without spin–orbit coupling, which is strong on Os, and can change which is lowest.", "r²SCAN can choose the wrong magnetic order, or give one to a crystal that really has none."], "caution": "Some of these results are doubtful; see the notes after them.", "structure": {"cell": {"a": 7.433, "b": 9.917, "c": 7.502}, "sites": [["Li", "2a", 0, 0, 0], ["Li", "4k", 0.25, 0.25, 0.819], ["Os", "2d", 0, 0, 0.5], ["Cl", "4g", 0, 0.2392, 0], ["Cl", "4h", 0, 0.2309, 0.5], ["Cl", "8l", 0.2229, 0.0024, 0.7177]], "relaxed_in": "r²SCAN", "starting_structure": "a calculated one from the Alexandria database"}, "values": {"refractive_index_at_long_wavelengths": 2.09, "electronic_permittivity": 4.38, "refractive_index_at_589_nm": 2.32, "refractive_index_at_589_nm_by_polarisation": {"along a": 2.21, "along b": 2.34, "along c": 2.54}, "birefringence_at_long_wavelengths": 0.174, "birefringence_at_589_nm": 0.329, "abbe_number": null, "onset_of_direct_absorption_at_1_per_μm_eV": 1.52, "onset_above_band_gap_eV": 0.04, "onset_of_direct_absorption_at_10_per_μm_eV": 1.89, "direct_absorption_at_589_nm_per_μm": 13, "efficiency_of_an_ideal_solar_cell_0.5_μm_thick_by_direct_absorption_percent": 29.3}, "ground_state": {"method": "r²SCAN", "program": "dft", "energy_above_hull_meV_per_atom": 41, "magnetic_order": "antiferromagnetic"}, "notes_on_the_results": {"notes": ["Every transition is moved up by 0.75 eV, which makes the least direct gap 1.48 eV, as in HSE06. That is also its band gap.", "The transition across r²SCAN's least direct gap is weak: its Kane energy 2|p|²/m is 0.02 eV, as a mean over polarisations (0.00 along a, 0.00 along b and 0.06 along c). No transition at that point up to 3.0 eV higher has a mean Kane energy of 1 eV.", "Some polarisation reaches 1 per μm at 1.49 eV, and at 1.73 eV all of them do, a spread of 0.24 eV. By axis, it is first reached at 1.73 eV along a, 1.67 eV along b and 1.49 eV along c. In between, the strongest absorption falls back to 1.7 per μm, at 1.65 eV.", "Up to 8 eV, the mean ε₂, smoothed by 0.1 eV, has peaks of 3.2 at 2.3 eV, 3.3 at 3.4 eV, 2.5 at 5.9 eV and 3.9 at 7.5 eV.", "Light of 589 nm lies above the direct gap, so the index there is the real part of a complex one, which we haven't tested and which can change fast with the wavelength. The mean index doesn't rise from 656 nm to 486, where it is 2.58 and 1.78, so it has no Abbe number.", "Sunlight (AM1.5G) offers 29.5 mA/cm² above the band gap of 1.48 eV, of which a film 500 nm thick on a mirror, with no reflection at its front, absorbs 26.9. With only the radiative loss of a perfect absorber with that gap, a film's efficiency would be 29.3%. That is as uncertain as the absorption near the edge.", "The shift exceeds the gap that it corrects, so the strength of the absorption near the edge is uncertain. Where that absorption is strong, the index is uncertain too, even at long wavelengths. In a magnet one shift for all transitions is crude, and those within an ion's own shell, which colour many such crystals, are missing. If p, d or f levels of Os form a band edge, spin–orbit coupling mixes them, which can brighten a weak or forbidden transition, though not one that parity forbids, and can shrink the spread between polarisations.", "The remaining notes are on the crystal's structure and ground state.", "Without a U, the gap in r²SCAN of a compound with moments on an open d shell can be several times too narrow."]}, "run_times": {"this_property": ["HSE06 single point with band energies (24 atoms, 16 k-points, bands at 6 k-points, spin-polarised): 2.1 min on 16 vCPUs (Intel Xeon).", "r²SCAN single point with independent-particle optics (24 atoms, 72 k-points, 36-point k-mesh for the optics, 194 bands, k·p interpolation between the k-points, spin-polarised): 1.8 min on 16 vCPUs (Intel Xeon).", "r²SCAN single point with independent-particle optics (24 atoms, 72 k-points, 1 k-point for the optics, 45 empty bands, spin-polarised): 56 s on 16 vCPUs (Intel Xeon).", "Together these used 77 vCPU-minutes."]}}